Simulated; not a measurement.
{"formula": "La5V2O12", "space_group": "C2", "property": "refractive index and optical absorption", "method": {"name": "r²SCAN+U by independent particles, moved to HSE06's gap, without excitons, local fields, phonons or spin–orbit coupling", "program": "dft", "known_error": "We have no test on magnets, and in our tests on 54 other crystals with direct gaps over 1.2 eV, it missed the refractive index measured below the gap by 3% on average."}, "notes": ["In a magnet one shift for all transitions is crude, and those within an ion's own shell, which colour many such crystals, are missing. r²SCAN+U misplaces the f levels of La, so the transitions from or to them are unreliable.", "The onsets share the error of HSE06's gap. In our tests on seven magnetic oxides of Ti or V, HSE06's gap was 0.9 to 2.2 eV wider than the measured one.", "Coordinates of k are in the reciprocal axes of the conventional cell.", "The remaining notes are on the crystal's structure and ground state.", "r²SCAN+U can choose the wrong magnetic order, or give one to a crystal that really has none.", "A U can give moments to a compound with one d electron that really has none, as it does the metal SrVO₃, and VO₂, whose ions really pair.", "With a U, an order of the d orbitals can distort a crystal far more than it really does."], "caution": "Some of these results are doubtful; see the notes after them.", "values": {"refractive_index_at_long_wavelengths": 2.07, "electronic_permittivity": 4.28, "refractive_index_at_589_nm": 2.13, "refractive_index_at_589_nm_by_polarisation": {"along c": 2.06, "along b": 2.11, "perpendicular to the bc plane": 2.21}, "birefringence_at_long_wavelengths": 0.132, "birefringence_at_589_nm": 0.152, "abbe_number": 22, "onset_of_direct_absorption_at_1_per_μm_eV": 3.0, "onset_above_band_gap_eV": 0.13, "onset_of_direct_absorption_at_10_per_μm_eV": 3.08, "direct_absorption_at_589_nm_per_μm": 0, "efficiency_of_an_ideal_solar_cell_0.5_μm_thick_by_direct_absorption_percent": 2.2}, "structure": {"cell": {"a": 12.693, "b": 6.089, "c": 7.764, "beta": 107.44}, "sites": [["La", "2a", 0, 0, 0], ["La", "4c", 0.1879, 0.4974, 0.8554], ["La", "4c", 0.1917, 0.4995, 0.3353], ["V", "2b", 0, 0.2006, 0.5], ["V", "2b", 0, 0.7274, 0.5], ["O", "4c", 0.0013, 0.5022, 0.3333], ["O", "4c", 0.0015, 0.0182, 0.672], ["O", "4c", 0.1501, 0.2599, 0.5726], ["O", "4c", 0.1507, 0.7478, 0.573], ["O", "4c", 0.1552, 0.7502, 0.0808], ["O", "4c", 0.1557, 0.2483, 0.0816]], "relaxed_in": "r²SCAN+U (U = 1 eV on V)", "starting_structure": "a calculated one from the Alexandria database"}, "ground_state": {"method": "r²SCAN+U", "program": "dft", "energy_above_hull_meV_per_atom": 26, "magnetic_order": "ferromagnetic", "kind_of_order_is_decided_in_this_method": false}, "notes_on_the_results": {"notes": ["Every transition is moved up by 1.42 eV, which makes the least direct gap 2.98 eV, as in HSE06. The band gap in HSE06 is 2.88 eV, and without phonons nothing is absorbed between the two.", "The transition across r²SCAN+U's least direct gap, at the zone-boundary point k = (0.5, 0.5, −0.5), is forbidden or nearly so: its Kane energy 2|p|²/m is under 0.01 eV. No transition at that point up to 3.0 eV higher has a mean Kane energy of 1 eV. But absorption is strong just above that gap, so the transition across the least direct gap doesn't describe the edge.", "Some polarisation reaches 1 per μm at 2.98 eV, but from 3.39 to 4.26 eV none does, and only at 4.33 eV do they all.", "Up to 10 eV, the mean ε₂, smoothed, has peaks of 0.44 at 3.1 eV, 3.3 at 4.9 eV and 5.7 at 7.9 eV.", "Sunlight (AM1.5G) offers 2.6 mA/cm² above the band gap of 2.88 eV, of which a film 500 nm thick on a mirror, with no reflection at its front, absorbs 0.9. With only the radiative loss of a perfect absorber with that gap, a film's efficiency would be 2.2%.", "A weaker band lies below the main absorption, and the onset at 1 per μm may be either's.", "The remaining notes are on the crystal's structure and ground state.", "The crystal's relaxation began in space group C2/m with 19 atoms in the primitive cell, and didn't keep that symmetry.", "The magnetic order is undecided, since the lowest states are too close to rank with confidence.", "The gap depends on the order: in r²SCAN+U and on the same k-points, another state, with opposed spins and no net moment, has a gap that is 0.06 eV wider."]}, "run_times": {"this_property": ["HSE06 single point with band energies (19 atoms, 30 k-points, bands at 5 k-points, spin-polarised): 5.9 min on 16 vCPUs (AMD EPYC).", "r²SCAN+U single point with independent-particle optics, 2 runs (19 atoms, 144 k-points, spin-polarised): 1.8 min (1 k-point for the optics, 98 empty bands) and 19 min (130 empty bands) on 16 vCPUs.", "Together these used 7.1 vCPU-hours."]}}